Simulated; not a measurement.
{"formula": "HfI2Cl2", "space_group": "P2/c", "property": "Bader charges", "method": {"name": "r²SCAN+rVV10, with Bader's analysis of the density", "program": "our DFT code", "known_error": "In our tests on over 100 crystals, our DFT code's and VASP's mean charges of an element differed by 0.01 e in the median, and by about 0.3 e at most, in perchlorates, where our DFT code's match a calculation with all the electrons."}, "notes": ["A Bader charge is not an oxidation state: in a salt it's usually smaller, and in an alloy it also counts how the atoms share the space.", "Our own script averages the atoms' charges, and gives any maximum of the density on a bond between two like atoms of a non-metal or metalloid to those atoms.", "The values leave out spin–orbit coupling.", "The remaining notes are on the crystal's structure and ground state.", "The gap of a halide in r²SCAN+rVV10 is typically 25 to 35% too narrow, by our tests.", "With spin–orbit coupling a gap in r²SCAN+rVV10 is usually too narrow, so it needn't be nearer the real one than the gap without."], "values": {"mean_charges_e": {"Hf": 2.26, "I": -0.46, "Cl": -0.67}, "mean_basin_volumes_Å3": {"Hf": 12.8, "I": 50.0, "Cl": 29.5}}, "structure": {"cell": {"a": 6.397, "b": 8.809, "c": 6.176, "beta": 98.53}, "sites": [["Hf", "2e", 0, 0.1385, 0.25], ["I", "4g", 0.2685, 0.3403, 0.4663], ["Cl", "4g", 0.218, 0.0859, 0.9594]], "relaxed_in": "r²SCAN+rVV10", "starting_structure": "a calculated one, made by putting other elements into a structure from the Materials Project or the Crystallography Open Database and relaxing it with the learned potential PET-OMat"}, "ground_state": {"method": "r²SCAN+rVV10", "program": "our DFT code", "energy_above_hull_meV_per_atom": 6, "magnetic_order": "none"}, "run_times": {"this_property": ["Our DFT code, r²SCAN+rVV10 single point with Bader charges (10 atoms, 108 k-points): 41 s on 4 vCPUs (Intel Xeon)."]}}